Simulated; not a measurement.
{"formula": "Ba2LaTaO6", "space_group": "P2_1/c", "property": "point defect", "of": {"defect": "F on O's site", "site": ["O", "4e", 0.2029, 0.0045, 0.2737]}, "method": {"name": "r²SCAN supercell at one k-point, searched from several starting structures in PBEsol, relaxed in VASP, given its energies by single points in our DFT code, corrected for its size, and set against HSE06's band edges", "program": "VASP 6.6.1 for the supercells' structures, with our DFT code for their energies, our DFT code for the band edges and the permittivity, and pydefect 0.10.1 for the correction", "known_error": "Twenty donors' levels were 0.15 eV from measured ones on average, but the seven deeper than 0.1 eV were 0.4 off and the worst 1.4; formation energies were 0.5 eV off for Schottky and Frenkel pairs, nearly all in halides, and a like calculation of neutral oxygen vacancies was 0.8 eV off. All those tests but the oxygen vacancies' had VASP's energies for the supercells, and not our DFT code's. The cells weren't relaxed again in our DFT code, which would usually change the energies only slightly. A capture's relaxation and emission peak are more sensitive to that."}, "notes": ["Charges from +1 to −1 were calculated, in a supercell of 80 atoms whose images lie 12.2 Å apart. There, at one mean-value k-point, away from Γ, VASP relaxed twelve defect structures with PBEsol, and then, with r²SCAN, the best at each charge that the defect held. A relaxation stops, often at its first step in the second functional, once it is predicted to gain under 4 meV more in the first or 8 meV in the second, and that gain is counted. One that runs out of steps may have up to 50 meV left. The size correction (after Kumagai and Oba) uses a static permittivity of 31 to 47 by axis. Of three sites it is on the one that is lowest at a charge of +1, by 0.08 and 0.08 eV in PBEsol. Its other charges were started only there, and on another site its levels may differ.", "Only the nearest neighbours are listed, so longer bonds may be left out. In such a compound of Ta, HSE06's gap may be too wide as well as too narrow, and the levels' depths err with it. The edges' error also passes into the formation energies of charged states, and of those with a shallow or localised carrier.", "The remaining notes are on the crystal's structure and ground state.", "In a wide-gap oxide of Ti, V, Nb, Ta, Mo or W, the gap in r²SCAN is typically 0 to 15% below the measured edge of absorption, by our tests."], "caution": "Some of these results are doubtful; see the notes after them.", "structure": {"cell": {"a": 6.165, "b": 6.097, "c": 10.537, "beta": 125.15}, "sites": [["Ba", "4e", 0.2585, 0.0067, 0.752], ["La", "2a", 0, 0, 0], ["Ta", "2d", 0.5, 0, 0.5], ["O", "4e", 0.2029, 0.0045, 0.2737], ["O", "4e", 0.3053, 0.7222, 0.0387], ["O", "4e", 0.3227, 0.2395, 0.5391]], "relaxed_in": "r²SCAN", "starting_structure": "a calculated one from the Materials Project"}, "values": {"host_band_gap_eV": 5.09, "stable_charges": [1, 0], "further_charges_may_be_stable": true, "transition_levels": [{"charges": "+1/0", "above_valence_band_eV": 4.84, "below_conduction_band_eV": 0.25, "kind": "electron localised at the defect"}], "formation_energy_with_fermi_level_at_valence_band_top_eV": {"+1": -3.41, "0": 1.43}, "formation_energy_with_fermi_level_in_mid_gap_eV": -0.87, "growth_for_these_energies": {"favours_the_defect": "most", "chemical_potentials_from_elements_at_0_K_eV": {"F": -5.74, "O": -4.98}, "in_equilibrium_with": ["elemental Ta", "solid BaF₂ from the Materials Project", "solid LaOF from the Materials Project"]}, "unpaired_electrons": {"+1": 0, "0": 1}, "capture_of_a_carrier": {"charge_before": 0, "captures": "hole", "zero_phonon_line_eV": 4.84, "relaxation_energy_eV": 0.69, "mean_phonon_energy_meV": 78, "huang_rhys_factor": 8.9, "classical_barrier_to_nonradiative_capture_eV": 6.2, "emission_peak_if_radiative_eV": 4.15, "emission_width_at_300_K_eV": 0.58}}, "ground_state": {"method": "r²SCAN", "program": "our DFT code", "energy_above_hull_meV_per_atom": 0, "magnetic_order": "none"}, "notes_on_the_results": {"notes": ["Aligned by the mean electrostatic potential, HSE06's valence-band top lies 0.72 eV below r²SCAN's, and its conduction-band bottom 0.23 eV above r²SCAN's, whose gap is 4.15 eV with the supercell's settings. These values leave out spin–orbit coupling, which narrows the ground state's gap by 0.02 eV. Unless it is said below, a deep level stays put while those edges move, so its depth changes by that edge's shift.", "The formation energies and levels are from single points in our DFT code with r²SCAN, at the same k-point, on the structures that VASP relaxed: the perfect cell's and the defect's at a charge of +1, and also as the trapped electron distorts it. The elements' energies are our DFT code's too, as the chemical potentials are. The structures, the spins, the orbitals that decide which states count and the relaxation that follows a capture are VASP's. So are r²SCAN's own gap and band edges above, and the energy by which the perfect crystal traps a carrier, which therefore compares only roughly with the energies here.", "At the level (+1/0) the electron is localised on a single Ta (one with 1 F and 5 O neighbours). Its energy is taken from the orbital that it fills, in the distorted cell with that orbital empty, since r²SCAN would spread it out, and moves with the conduction-band bottom from r²SCAN to HSE06. It isn't known whether the defect can turn negative, since no starting structure put a second electron into the first one's distortion.", "At a charge of +1, it has 1 Ta at 2.24 Å, 1 La at 2.45 Å and 2 Ba at 2.71 to 3.09 Å, where O had 1 Ta at 2.00 Å, 1 La at 2.39 Å and 2 Ba at 2.70 to 3.02 Å. At a charge of 0 the defect has the localised electron. 62% of its orbital is on one Ta, with 7% on another Ta, 6.1 Å away. The first Ta's 5 bonds to O, of 1.88 to 1.98 Å, lengthen by between 0.00 and 0.07 Å, and its bond to F, of 2.24 Å, hardly changes.", "At a charge of 0 the defect can capture a hole from the valence-band top, which frees 4.84 eV. The atoms then move, by 1.9 amu^½ Å in mass-weighted distance, and give 0.69 eV to phonons, so the emission peaks at 4.15 eV. Of that relaxation, 0.34 eV is the correction for the cell's size, mostly for the ions' polarisation beyond it. The motion and its forces are only those within the cell. By the forces that set off that motion, the phonons' mean energy is 78 meV, and so the Huang–Rhys factor is 8.9. That makes the band 0.55 eV wide at half its height in the cold, and 0.58 eV at 300 K. The two states' parabolas cross 6.2 eV up, which is the classical barrier to capture without light. Any error in HSE06's gap passes into these energies. Stiff modes rule the phonons' mean energy, so the Huang–Rhys factor is a lower bound. The hole is taken from its band's edge, though by this method it first traps itself in this crystal, by 0.67 eV, which would lower the zero-phonon line by as much. In our tests in GaN, this method's emission peaks were 0.15 to 0.9 eV too low.", "At a charge of −1 the extra electrons spread widely from each of the search's usual starting structures that settled in PBEsol, whose conduction band lies too low. So four distorted starting structures were relaxed again at a k-point where that band lies 0.17 eV higher. None gave a settled structure with those electrons localised in the gap. A DX centre isn't ruled out.", "F₂ and O₂ are taken as no richer than at 1000 K and 1 bar, and all else is at 0 K. With the Fermi level less than 3.41 eV above the valence-band top its energy is below zero, so it would form until it had pushed the Fermi level back."]}, "run_times": {"this_property": ["Our DFT code, r²SCAN single point (20 atoms, 36 k-points): 9 s on 4 vCPUs (AMD EPYC).", "Our DFT code, r²SCAN single point (20 atoms, 108 k-points): 12 s on 16 vCPUs (AMD EPYC).", "Our DFT code, HSE06 single point with band energies (20 atoms, 18 k-points, bands at 4 k-points): 1.7 min on 16 vCPUs (AMD EPYC).", "Our DFT code, r²SCAN single point with band energies (20 atoms, 75 k-points, bands at 4 k-points): 13 s on 4 vCPUs (AMD EPYC).", "Our DFT code, r²SCAN DFPT Γ-point phonons, permittivity and Born charges with their ground state (20 atoms, 36 k-points, further k-points of its own for the field's response): 80 s on 16 vCPUs (AMD EPYC).", "pydefect, finite-size charge corrections, 16 runs: 2 to 3 s each on 4 vCPUs, summing to 34 s.", "Our DFT code, r²SCAN single point, 3 runs (80 atoms, 1 k-point): from 61 s to 73 s (charged cell) on 4 vCPUs (Intel Xeon), summing to 3.5 min.", "Our DFT code, r²SCAN single point with band energies (20 atoms, 75 k-points, bands at 14 k-points): 28 s on 4 vCPUs (Intel Xeon).", "Its runs, timed or not, include those on the perfect crystal, and any on an element, but not those behind its hull of competing phases."]}}